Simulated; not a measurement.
{"formula": "In2Te3", "space_group": "Cm", "property": "effective masses", "method": {"name": "r²SCAN+rVV10 without spin–orbit coupling or phonons, as the bare bands' conductivity masses, averaged over each edge's carriers at 300 K", "program": "The DFT code and BoltzTraP2 26.3.1", "known_error": "In our tests against HSE06 with spin–orbit coupling, r²SCAN's mean masses were 8% off for the electrons of 12 semiconductors and 13% off for the holes of nine, which were mostly too light."}, "notes": ["The layers lie in the ab plane.", "A carrier's mass is the harmonic mean over directions.", "The distance to the next band is the least at one k-point, among the states within 0.1 eV of the edge.", "Spin–orbit coupling on its heavy atoms can change the masses markedly.", "Coordinates of k are in the reciprocal axes of the conventional cell.", "The remaining notes are on the crystal's structure and ground state.", "With spin–orbit coupling a gap in r²SCAN+rVV10 is usually too narrow, so it needn't be nearer the real one than the gap without."], "caution": "The crystal's structure or ground state is in some doubt; see the notes after the results.", "structure": {"cell": {"a": 7.548, "b": 4.26, "c": 10.319, "beta": 87.28}, "sites": [["In", "2a", 0, 0, 0], ["In", "2a", 0.2747, 0, 0.5891], ["Te", "2a", -0.0414, 0, 0.4523], ["Te", "2a", 0.4959, 0, 0.8009], ["Te", "2a", 0.6729, 0, 0.1419]], "relaxed_in": "r²SCAN+rVV10", "starting_structure": "a calculated one from the Alexandria database"}, "values": {"electron_mass_mₑ": 0.26, "electron_masses_by_direction_mₑ": {"at 9° from c": 0.19, "along b": 0.25, "at 9° from the normal to the bc plane": 0.46}, "electron_mass_within_layers_mₑ": 0.31, "electron_density_of_states_mass_mₑ": 0.27, "effective_density_of_conduction_states_at_300_K_per_cm3": 3.4e+18, "conduction_bottom_at": "zone-boundary point k = (1, 0, 0)", "distance_to_the_next_conduction_band_eV": 0.84, "hole_mass_mₑ": 0.48, "hole_masses_by_direction_mₑ": {"at 7° from c": 0.24, "along b": 0.63, "at 7° from the normal to the bc plane": 2.5}, "hole_mass_within_layers_mₑ": 0.96, "hole_density_of_states_mass_mₑ": 1.9, "effective_density_of_valence_states_at_300_K_per_cm3": 6.7e+19, "valence_top_at": "near k = (0.26, 0.1, −0.05)", "distance_to_the_next_valence_band_eV": 0.13}, "measured": ["Measured on In2Te3 (F-43m): electron mass 0.7 m_e (300 K).", "Measured on In2Te3 (α, cubic, F-43m): electron mass 0.7 m_e.", "Measured on In2Te3 (α, F-43m): electron mass 0.7 m_e (density-of-states).", "Measured on In2Te3 (α, cubic, F-43m): hole mass 1.1 m_e.", "Measured on In2Te3 (α (ordered, low-temperature), F-43m): hole mass 1.1 m_e (approximate, from transport in intrinsic region).", "Measured on In2Te3 (α, F-43m): hole mass 1.23 m_e.", "Measured on In2Te3 (α, F-43m): hole mass 1.23 m_e (334 K, Hall effect).", "Measured on In2Te3 (F-43m): hole mass 1.23 m_e (300 K)."], "ground_state": {"method": "r²SCAN+rVV10", "program": "dft", "energy_above_hull_meV_per_atom": 39, "magnetic_order": "none"}, "notes_on_the_results": {"notes": ["The remaining notes are on the crystal's structure and ground state.", "The crystal's relaxation moved far from the starting structure.", "The crystal lies 39 meV per atom above another structure of this formula, one from our own calculations in space group Cc.", "In r²SCAN+rVV10, a gap as narrow as this crystal's is often half the real one, or less."]}, "run_times": {"this_property": ["r²SCAN+rVV10 single point with band energies, 2 runs (5 atoms, 128 k-points): 9 s (bands at 1 k-point) and 15 s (bands at 94 k-points) on 4 vCPUs (AMD EPYC).", "r²SCAN+rVV10 single point with band energies, 4 runs (5 atoms, 128 k-points): from 8 s (bands at 260 k-points) to 10 s (bands at 320 k-points) on 16 vCPUs (AMD EPYC), summing to 38 s.", "BoltzTraP2, band interpolation and Boltzmann transport (5 atoms, 4 bands, 600 irreducible k-points): 10 s on 4 vCPUs (AMD EPYC).", "Together these used 12 vCPU-minutes."]}}